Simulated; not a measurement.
{"formula": "Ag3RhCl8", "space_group": "C222", "property": "band gap", "method": {"name": "HSE06, without phonons or spin–orbit coupling", "program": "dft", "known_error": "In our tests HSE06 left no gap in two magnets that are measured to have one of about 1 eV or more."}, "notes": ["The calculation keeps the crystal's symmetry, so it could miss a gap that needs orbitals or charges to order, or atoms to pair.", "Spin–orbit coupling, which is left out, can open a gap in a partly filled 4d or 5d shell.", "The remaining notes are on the crystal's structure and ground state.", "Without a U, r²SCAN+rVV10 can turn an insulating oxide or halide with moments into a metal.", "r²SCAN+rVV10 can give a metal moments that are too large, or that the real one lacks, and can choose the wrong order."], "structure": {"cell": {"a": 6.979, "b": 10.821, "c": 7.497}, "sites": [["Ag", "2a", 0, 0, 0], ["Ag", "4k", 0.25, 0.25, 0.7523], ["Rh", "2d", 0, 0, 0.5], ["Cl", "4g", 0, 0.2267, 0], ["Cl", "4h", 0, 0.2161, 0.5], ["Cl", "8l", 0.2401, -0.0028, 0.7174]], "relaxed_in": "r²SCAN+rVV10", "starting_structure": "a calculated one from the Alexandria database"}, "values": {"band_gap_eV": 0.0, "sizes_of_the_largest_moments_within_atomic_spheres_μB": {"Ag": 0.39, "Cl": 0.16}}, "ground_state": {"method": "r²SCAN+rVV10", "program": "dft", "energy_above_hull_meV_per_atom": 21, "band_gap_eV": 0.0, "magnetic_order": "antiferromagnetic"}, "run_times": {"this_property": ["HSE06 single point with band energies (24 atoms, 30 k-points, bands at 13 k-points, spin-polarised): 1.9 min on 32 vCPUs (AMD EPYC).", "PBEsol+U single point, 2 runs (24 atoms, 6 k-points, spin-polarised): 20 to 21 s each on 4 vCPUs (Intel Xeon).", "PBEsol+U search for the lowest filling of the orbitals (24 atoms, 6 k-points, spin-polarised, light settings): 23 s on 4 vCPUs (Intel Xeon).", "HSE06 single point with band energies (24 atoms, 30 k-points, bands at 13 k-points, spin-polarised): 31 min on 32 vCPUs (Intel Xeon).", "Together these used 18 vCPU-hours."]}}